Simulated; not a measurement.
{"formula": "MgGa2SiAs4", "space_group": "I-42m", "property": "relaxed structure and formation energy", "method": {"name": "r²SCAN", "program": "dft", "known_error": "On compounds other than oxides and halides in our tests, it missed measured formation enthalpies by 0.06 eV per atom and volumes by 1.6% on average. Its competing phases and elements may have used any of our builds. Put on one zero, their energies agreed within 0.13 meV per atom in nine of ten, but about one magnetic run in fifty ended in another state."}, "notes": ["A learned potential took the relaxation's first steps, and DFT finished it. No distortion of lower symmetry was looked for, except any that an order of spins or orbitals brings, so the crystal may be unstable against one.", "The hull is built from a list of measured and predicted phases of these elements, in the same method. Most of those were relaxed by a learned potential and then loosely by DFT, which in a few left the potential's cell as it was.", "Our list of phases has no other structure of this formula, so none was compared.", "The gap in r²SCAN is typically 20 to 30% too narrow, by our tests."], "values": {"formation_energy_eV_per_atom": -0.423, "energy_above_hull_meV_per_atom": 14, "cohesive_energy_eV_per_atom": 3.37, "band_gap_eV": 1.19, "gap_is_direct": true, "least_direct_gap_eV": 1.19, "density_g_per_cm3": 4.42, "volume_Å3_per_atom": 23.11, "magnetic_order": "none", "dimensions_of_bonding": 3, "is_polar": false, "nearest_neighbours_Å": {"Si–As": 2.36, "Ga–As": 2.47, "Mg–As": 2.58}, "neighbours": {"Mg": "4 As at 2.58 Å [MgAs₄ tetrahedron, angles 107 to 115°]", "Ga": "4 As at 2.47 Å [GaAs₄ tetrahedron]", "Si": "4 As at 2.36 Å [SiAs₄ tetrahedron]", "As": "1 Si at 2.36 Å, 2 Ga at 2.47 Å and 1 Mg at 2.58 Å"}, "lowest_mixture_of_other_formulas": [{"formula": "GaAs", "space_group": "F-43m", "share_of_atoms": 0.5, "formation_energy_eV_per_atom": -0.454, "structure_is_from": "the Materials Project"}, {"formula": "MgSiAs2", "space_group": "I-42d", "share_of_atoms": 0.5, "formation_energy_eV_per_atom": -0.421, "structure_is_from": "the Materials Project"}], "energy_above_that_mixture_meV_per_atom": 14}, "structure": {"cell": {"a": 5.769, "c": 11.111}, "sites": [["Mg", "2a", 0, 0, 0], ["Ga", "4d", 0, 0.5, 0.25], ["Si", "2b", 0, 0, 0.5], ["As", "8i", 0.2341, 0.2341, 0.3751]], "relaxed_in": "r²SCAN", "before_relaxation": {"source": "a calculated one from the Alexandria database", "space_group": "I-42m", "cell": {"a": 5.838, "c": 11.248}, "sites": [["Mg", "2a", 0, 0, 0], ["Ga", "4d", 0, 0.5, 0.25], ["Si", "2b", 0, 0, 0.5], ["As", "8i", 0.2343, 0.2343, 0.3756]]}}, "notes_on_the_results": {"notes": ["Through its 4 As, Mg shares corners with 8 Ga and 4 Si. Through its 4 As, Ga shares corners with 4 Mg, 4 Ga (Ga–As–Ga 111°) and 4 Si. Through its 4 As, Si shares corners with 4 Mg and 8 Ga.", "The formation energy is relative to hcp Mg, α-Ga, diamond Si and black As (not its usual form).", "No moments survive from a start with parallel spins.", "The band gap is direct, at Γ."]}, "run_times": {"relaxation_and_ground_state": ["The learned potential PET-MAD, first guess at the structure, which DFT may not use (8 atoms): 8 s on 4 vCPUs (AMD EPYC).", "r²SCAN single point, 2 runs (8 atoms): 11 s (75 k-points, spin-polarised) and 14 s (200 k-points) on 4 vCPUs.", "r²SCAN relaxation (8 atoms, 75 k-points, 4 steps): 12 s on 4 vCPUs (AMD EPYC).", "r²SCAN single point with band energies, 2 runs (8 atoms, 75 k-points): 7 s (bands at 38 k-points) and 9 s (bands at 8 k-points) on 4 vCPUs.", "Together these used 4.1 vCPU-minutes."]}}